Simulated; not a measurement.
{"formula": "Ti3Mn2Rh", "space_group": "P4/mmm", "property": "magnetocrystalline anisotropy and orbital moments", "method": {"name": "r²SCAN with spin–orbit coupling, in the projected form, by second variation, summed by tetrahedra", "program": "dft", "known_error": "On 20 ferromagnetic metals in our tests, given their measured structures and orders, it had the measured easy direction for 16 and the anisotropy constant within a factor of two for 10, but another order can reverse its sign. r²SCAN has no unique form for spins that can tilt. On 60 random magnets with small cells, in the DFT code but with smearing, older PAW data and coarser k-meshes, the spin–orbit part in its multicollinear form, which we trust less, differed from the projected form's by a median of 21%, and had the other sign for 6. In the projected form, second variation came within 10% of self-consistent runs for 56 of the 58 of those that had both."}, "notes": ["The anisotropy is for 0 K, and includes the dipolar energy. We haven't tested the orbital moments against measurements.", "An element's sites are numbered as they come in the structure.", "The remaining notes are on the crystal's structure and ground state.", "r²SCAN can give a metal moments that are too large, or that the real one lacks, and can choose the wrong order."], "structure": {"cell": {"a": 3.006, "c": 9.074}, "sites": [["Ti", "1a", 0, 0, 0], ["Ti", "2g", 0, 0, 0.3214], ["Mn", "2h", 0.5, 0.5, 0.166], ["Rh", "1d", 0.5, 0.5, 0.5]], "relaxed_in": "r²SCAN", "starting_structure": "a calculated one from the Open Quantum Materials Database"}, "values": {"anisotropy_constant_MJ_per_m3": -0.027, "anisotropy_energy_meV_per_magnetic_atom": -0.007, "easy_plane_at_right_angles_to": "c", "direction_is_clear_of_the_k_point_error": true, "spin_magnetisation_T": 0.09, "orbital_moments_μB": {"spins along c": {"Ti1": -0.012, "Ti2": -0.003, "Mn": 0.015, "Rh": 0.006}, "spins along a": {"Ti1": -0.011, "Ti2": -0.005, "Mn": 0.015, "Rh": 0.007}}}, "ground_state": {"method": "r²SCAN", "program": "dft", "energy_above_hull_meV_per_atom": 11, "magnetic_order": "ferrimagnetic"}, "notes_on_the_results": {"notes": ["Spin–orbit coupling is added to the collinear state by second variation. In r²SCAN the spin moments within atomic spheres are Ti1 −0.53, Ti2 −0.34, Mn 1.12, Rh 0.03 μB. The magnetic atoms are taken to be those of Mn.", "The spins lie in the plane at right angles to c. Along c they cost 0.0070 meV per magnetic atom more, so K = −0.0274 MJ/m³, to within about 0.0075 from the k-points and how they are summed.", "In meV per magnetic atom, the energy along a less that along c is made of −0.0052 from spin–orbit coupling in second variation with smearing, +0.0009 from removing the smearing and −0.0027 from the dipolar fields between the atoms (without a sample's shape). Half the change in each element's spin–orbit energy is Ti −0.0057, Mn +0.0023, Rh −0.0013. That splits what two elements cause together equally between them, and would add up to the first part if second order were exact.", "Orbital moments are means over a site's atoms, projected on orthogonalised (Löwdin) atomic orbitals, in second variation, and positive where parallel to the atom's spin.", "The anisotropy field 2|K|/M would be 0.76 T, but no field, magnetic hardness or energy product is given as a value where μ₀M is under 0.2 T.", "The dipolar part is summed over the spin density of the run without spin–orbit coupling. It leaves out each atom's field on itself, taking an atom to be all the points that lie nearest to it. With touching spheres as the atoms, it would be −0.0024 meV per magnetic atom, in place of −0.0027.", "In its projected form, r²SCAN sees the spin density only along the direction that is being tested, so a tilt of the spins away from that direction has no exchange field.", "The finest k-mesh has 3,456 points. The directions' energies are summed on it by tetrahedra, which have no smearing but converge more slowly with the k-mesh. The density, the spin and orbital moments and the elements' shares have a Gaussian smearing of 0.1 eV. The PAW data and the cutoff, of 528 eV, are the defaults of the DFT code."]}, "run_times": {"this_property": ["r²SCAN single point (6 atoms, 432 k-points, spin-polarised): 18 s on 4 vCPUs (Intel Xeon).", "NumPy and SciPy, dipolar sum over the spin density: 3 s on 4 vCPUs (Intel Xeon).", "r²SCAN single point with force-theorem magnetic anisotropy, continued from the converged state (6 atoms, 432 k-points, 3,456-point k-mesh for the non-self-consistent bands, spin-polarised): 2.0 min on 4 vCPUs (Intel Xeon).", "Together these used 9.5 vCPU-minutes."]}}